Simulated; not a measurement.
{"material": "amorphous SiO₂/largely crystalline HfO₂ with an oxide layer of 50% Be and 50% Nb", "family": "dipole layers between amorphous silica and largely crystalline hafnia", "design": {"dopant": "Nb", "codopant": "Be", "share": 50}, "added_cations_1e14_per_cm2": {"Be": 3.63, "Nb": 3.63}, "method": "Learned potentials made this structure. NEP89 quenched the two films, and PET-MAD relaxed them, and then, with every mass set to 25 u, melted the middle of the stack at 5000 K, held it at 3200 K for 4.5 ps, cooled it to 1400 K in 9 ps and then to 100 K, and relaxed it. r²SCAN at 500 eV (PAW, Γ point, dipole correction) then relaxed it for up to 12 steps, towards 0.12 eV/Å. Atoms tagged 0 stayed where the potentials put them, and those tagged 2 moved as one body. The undoped stacks' and crystalline oxides' values were calculated beforehand in the DFT code, with the same PAW files. A threshold shift is the vacuum step of a blank, which is the same stack with a layer of HfO₂, less this stack's.", "check_against_measurements": "This method missed its check: for six elements, differences between mean shifts were 0.32 V off, where 0.25 was allowed and predicting no change gives 0.44. That supports a large change's direction, and not its size. The other quantities are unchecked. No measured shift was compared for Be. No measured shift was compared for Nb.", "limits": "There is no silicon channel, gate metal or fixed charge, and the layer was put at the interface by hand. The potentials have no explicit long-range electrostatics. PET-MAD's energies favour large dipoles more than r²SCAN's do, so it probably exaggerates differences between layers. The slab's free faces can set its gap. The melt's height is fixed by an assumed volume for each oxide, which the added thickness mostly repeats.", "note": "This is one small glass. Its step scatters from glass to glass by 0.6 to 1.2 V, depending on the layer, so only the mean of many is a prediction. A state's shares are as the DFT code divides it among the atoms, and another division would give other shares.", "zero_of_the_shifts": "The blank only adds HfO₂ to HfO₂, which should shift nothing, yet its vacuum step lies 0.26 ± 0.05 V from that of the stack with no layer, for an unknown cause. So the zero of these shifts is unsure by about that much, and those from the blank were mostly more negative than the measured ones. This layer's mean shift is negative from the blank and positive from the stack with no layer, so the calculation doesn't show which way it moves a threshold.", "threshold_shift_of_all_cells_V": {"mean": -0.103, "standard_error": 0.074, "cells": 126, "mean_from_the_stack_with_no_layer": 0.166}, "r2SCAN": {"vacuum_step_hafnia_less_silica_eV": -1.538, "slab_gap_eV": 3.235, "highest_filled_state_shares": {"O": 0.94, "Si": 0.0, "Hf": 0.05, "Nb": 0.0, "Be": 0.0}, "lowest_empty_state_shares": {"O": 0.31, "Si": 0.0, "Hf": 0.05, "Nb": 0.63, "Be": 0.01}, "threshold_shift_V": -0.137, "largest_force_left_eV_per_angstrom": 0.09, "dopants": {"Be": {"effective_coordination_number": 2.81, "oxygen_bond_angstrom": 1.548, "share_of_its_oxygens_on_Si": 0.5, "share_of_its_oxygens_on_Hf": 0.5}, "Nb": {"effective_coordination_number": 4.61, "oxygen_bond_angstrom": 1.937, "share_of_its_oxygens_on_Si": 0.11, "share_of_its_oxygens_on_Hf": 0.79}}, "Si_O_Si_bridges": 43, "oxygens_on_one_Si": 10, "O_O_bonds": 0}, "structure_from_the_learned_potentials": {"cell_angstrom": [10.5, 10.5, 29.0], "elements": "O O O Si O O O Si Si Si O O O O Si O O O O O O O O O O Si Si O O O Si Si O Si O O Si O O O Si Si Si O Si O O Si O O O O O O O O Si O Si O O Si Si O Si O Si Si O Si O O O Hf O O Hf O O Hf O O O Hf O O Hf Hf Hf O O Hf Hf O O O Hf Hf O O O O O O O Hf O Hf Hf Hf O O O O O O O Hf O O Hf O O Hf O Hf O O O Hf Hf O Hf O O O O O O O O Hf Hf O Nb Nb Be Nb O Nb O O O Be O O Be O Be O O O O O O O", "tags": "1001110110101101100000101001101011100010000010100111001000101100001101112212211111121222211122112122221221111212122211112211211111112121122221211111111111111111111111", "positions_angstrom": [[8.375, 10.214, 12.172], [8.244, 7.063, 5.262], [1.873, 1.411, 7.081], [2.023, 3.365, 11.33], [1.51, 4.426, 12.428], [2.377, 6.639, 10.315], [1.326, 9.439, 7.35], [7.047, 6.264, 10.923], [10.038, 2.767, 9.687], [7.905, 9.722, 8.557], [7.163, 2.156, 11.939], [9.821, 8.393, 6.54], [8.002, 7.552, 11.44], [2.172, 1.868, 11.957], [4.308, 3.884, 6.47], [2.498, 2.888, 14.283], [5.728, 3.368, 10.231], [9.495, 9.501, 8.887], [7.973, 9.884, 5.346], [5.726, 4.216, 5.747], [7.394, 2.097, 5.614], [3.8, 10.243, 7.575], [9.186, 1.68, 13.486], [7.485, 3.846, 7.663], [7.423, 5.962, 9.383], [7.238, 3.66, 6.05], [0.405, 1.994, 6.83], [0.992, 3.225, 10.119], [3.789, 2.262, 16.57], [1.698, 5.361, 7.817], [4.92, 7.725, 12.278], [2.68, 9.256, 8.198], [3.337, 3.922, 10.592], [2.218, 8.191, 10.938], [9.439, 1.706, 10.753], [7.784, 0.582, 7.676], [1.443, 4.853, 6.286], [3.001, 4.612, 5.776], [7.176, 4.891, 11.805], [8.394, 4.509, 5.272], [8.338, 4.94, 8.521], [3.43, 1.327, 7.471], [1.965, 6.646, 8.756], [0.536, 7.417, 8.813], [7.368, 9.094, 11.48], [4.382, 4.26, 8.074], [9.17, 4.123, 9.625], [0.031, 8.687, 7.943], [7.431, 8.528, 7.519], [2.373, 9.399, 9.805], [3.49, 8.367, 11.92], [5.249, 3.457, 12.998], [0.649, 3.451, 6.194], [0.347, 5.81, 5.483], [7.112, 9.658, 9.961], [4.195, 2.248, 6.383], [9.213, 5.822, 5.798], [9.158, 5.789, 7.425], [6.284, 3.506, 11.76], [9.852, 1.128, 5.95], [4.807, 6.885, 13.618], [2.227, 1.467, 13.529], [8.248, 0.815, 6.122], [3.086, 7.684, 8.137], [8.273, 8.459, 6.103], [10.147, 2.132, 8.226], [0.891, 4.857, 13.855], [4.317, 3.365, 9.44], [3.798, 1.894, 8.943], [8.534, 1.365, 12.036], [0.797, 8.289, 11.63], [5.522, 6.796, 11.054], [9.222, 1.096, 21.462], [5.299, 9.932, 22.163], [6.857, 4.373, 17.638], [4.025, 2.79, 23.361], [5.498, 6.253, 21.85], [9.631, 7.869, 21.011], [8.139, 9.678, 20.291], [2.547, 4.027, 19.589], [8.609, 5.837, 18.91], [9.335, 6.239, 16.325], [7.646, 10.302, 14.97], [2.918, 7.815, 23.107], [5.023, 6.308, 19.845], [1.13, 4.466, 21.668], [5.392, 2.72, 21.82], [7.852, 1.053, 22.999], [0.461, 6.462, 21.65], [9.306, 1.593, 16.016], [3.564, 2.378, 19.09], [6.919, 0.533, 19.42], [2.678, 4.468, 22.97], [3.479, 9.77, 23.556], [9.002, 3.882, 21.118], [7.283, 6.994, 20.837], [0.06, 2.664, 21.927], [0.936, 9.218, 17.92], [6.097, 8.201, 22.652], [6.947, 6.04, 23.348], [3.884, 4.373, 21.325], [6.412, 4.438, 21.444], [9.891, 8.46, 13.802], [8.812, 9.574, 22.961], [1.224, 8.41, 22.198], [0.026, 5.839, 18.059], [8.41, 1.844, 18.709], [4.442, 2.76, 14.707], [8.058, 3.872, 19.306], [8.073, 7.674, 22.522], [4.355, 4.792, 15.423], [9.221, 2.723, 23.48], [0.091, 10.406, 19.385], [1.547, 2.798, 23.533], [1.648, 6.224, 23.412], [1.202, 0.807, 21.992], [2.76, 9.285, 18.823], [8.182, 7.966, 19.306], [7.759, 10.07, 17.708], [4.02, 4.658, 18.147], [10.309, 9.903, 21.399], [3.952, 7.843, 21.449], [6.857, 7.489, 17.772], [3.434, 0.597, 17.723], [6.236, 0.11, 23.738], [5.22, 3.042, 17.842], [1.399, 7.16, 16.932], [0.973, 2.662, 19.864], [6.24, 2.694, 19.628], [4.374, 7.979, 19.25], [9.715, 10.302, 14.473], [10.015, 7.909, 18.453], [7.984, 4.366, 22.846], [3.951, 7.108, 17.343], [6.515, 0.991, 21.434], [1.187, 6.026, 19.758], [10.36, 3.856, 14.536], [6.746, 2.805, 23.329], [9.377, 6.099, 22.858], [3.902, 0.993, 21.485], [4.103, 6.081, 23.37], [10.45, 1.839, 18.369], [2.777, 1.189, 23.131], [9.789, 3.814, 18.157], [7.468, 0.875, 16.395], [0.794, 7.564, 15.031], [10.382, 7.607, 12.565], [3.085, 5.64, 16.713], [1.388, 0.791, 17.42], [7.524, 6.033, 16.821], [5.597, 0.891, 17.853], [6.269, 2.342, 15.863], [6.001, 8.986, 12.329], [5.277, 5.88, 14.594], [3.586, 0.652, 13.978], [0.075, 9.247, 16.037], [9.641, 2.578, 14.701], [1.692, 4.617, 17.666], [3.166, 9.83, 14.819], [5.531, 9.483, 19.912], [1.822, 5.648, 15.008], [0.977, 0.598, 14.029], [0.181, 6.318, 13.466], [2.2, 8.51, 14.491], [3.527, 9.884, 16.264], [6.662, 5.96, 15.246]]}, "structure_after_r2SCAN": {"cell_angstrom": [10.5, 10.5, 29.0], "elements": "O O O Si O O O Si Si Si O O O O Si O O O O O O O O O O Si Si O O O Si Si O Si O O Si O O O Si Si Si O Si O O Si O O O O O O O O Si O Si O O Si Si O Si O Si Si O Si O O O Hf O O Hf O O Hf O O O Hf O O Hf Hf Hf O O Hf Hf O O O Hf Hf O O O O O O O Hf O Hf Hf Hf O O O O O O O Hf O O Hf O O Hf O Hf O O O Hf Hf O Hf O O O O O O O O Hf Hf O Nb Nb Be Nb O Nb O O O Be O O Be O Be O O O O O O O", "tags": "1001110110101101100000101001101011100010000010100111001000101100001101112212211111121222211122112122221221111212122211112211211111112121122221211111111111111111111111", "positions_angstrom": [[8.412, 10.26, 12.15], [8.244, 7.063, 5.262], [1.873, 1.411, 7.081], [2.078, 3.444, 11.323], [1.628, 4.528, 12.428], [2.388, 6.656, 10.313], [1.326, 9.439, 7.35], [7.087, 6.318, 10.902], [10.085, 2.792, 9.684], [7.905, 9.722, 8.557], [7.272, 2.222, 11.936], [9.821, 8.393, 6.54], [8.03, 7.604, 11.42], [2.231, 1.967, 11.989], [4.308, 3.884, 6.47], [2.646, 3.0, 14.31], [5.786, 3.347, 10.197], [9.495, 9.501, 8.887], [7.973, 9.884, 5.346], [5.726, 4.216, 5.747], [7.394, 2.097, 5.614], [3.8, 10.243, 7.575], [9.312, 1.722, 13.474], [7.485, 3.846, 7.663], [7.441, 5.991, 9.365], [7.238, 3.66, 6.05], [0.405, 1.994, 6.83], [1.022, 3.303, 10.129], [4.0, 2.411, 16.573], [1.698, 5.361, 7.817], [4.984, 7.772, 12.279], [2.68, 9.256, 8.198], [3.399, 3.959, 10.575], [2.269, 8.209, 10.939], [9.535, 1.72, 10.759], [7.784, 0.582, 7.676], [1.443, 4.853, 6.286], [3.001, 4.612, 5.776], [7.234, 4.937, 11.764], [8.394, 4.509, 5.272], [8.338, 4.94, 8.521], [3.43, 1.327, 7.471], [1.965, 6.646, 8.756], [0.536, 7.417, 8.813], [7.404, 9.144, 11.471], [4.382, 4.26, 8.074], [9.179, 4.124, 9.62], [0.031, 8.687, 7.943], [7.431, 8.528, 7.519], [2.415, 9.41, 9.805], [3.54, 8.373, 11.924], [5.328, 3.517, 12.943], [0.649, 3.451, 6.194], [0.347, 5.81, 5.483], [7.109, 9.688, 9.955], [4.195, 2.248, 6.383], [9.213, 5.822, 5.798], [9.158, 5.789, 7.425], [6.366, 3.542, 11.71], [9.852, 1.128, 5.95], [4.933, 6.953, 13.637], [2.357, 1.58, 13.557], [8.248, 0.815, 6.122], [3.086, 7.684, 8.137], [8.273, 8.459, 6.103], [10.147, 2.132, 8.226], [1.042, 4.946, 13.872], [4.357, 3.355, 9.431], [3.798, 1.894, 8.943], [8.623, 1.398, 12.039], [0.857, 8.348, 11.636], [5.563, 6.843, 11.049], [9.462, 1.272, 21.449], [5.538, 10.108, 22.149], [7.11, 4.525, 17.589], [4.264, 2.966, 23.347], [5.737, 6.429, 21.837], [9.877, 8.045, 20.992], [8.35, 9.827, 20.323], [2.796, 4.166, 19.573], [8.838, 6.002, 18.87], [9.614, 6.421, 16.3], [7.808, 10.384, 15.014], [3.157, 7.992, 23.093], [5.266, 6.481, 19.826], [1.37, 4.642, 21.654], [5.631, 2.896, 21.807], [8.091, 1.229, 22.985], [0.7, 6.638, 21.637], [9.487, 1.699, 16.016], [3.817, 2.524, 19.087], [7.168, 0.7, 19.426], [2.917, 4.645, 22.956], [3.718, 9.946, 23.542], [9.236, 4.051, 21.095], [7.532, 7.162, 20.823], [0.299, 2.84, 21.914], [1.168, 9.365, 17.926], [6.337, 8.377, 22.638], [7.186, 6.216, 23.334], [4.124, 4.549, 21.311], [6.652, 4.614, 21.43], [10.042, 8.559, 13.845], [9.051, 9.75, 22.947], [1.463, 8.587, 22.184], [0.274, 5.989, 18.059], [8.657, 2.003, 18.717], [4.602, 2.871, 14.689], [8.292, 4.039, 19.279], [8.312, 7.851, 22.508], [4.58, 4.9, 15.422], [9.46, 2.899, 23.466], [0.306, 10.562, 19.371], [1.786, 2.975, 23.519], [1.888, 6.4, 23.398], [1.441, 0.983, 21.978], [2.993, 9.42, 18.806], [8.428, 8.137, 19.292], [8.0, 10.206, 17.742], [4.26, 4.812, 18.148], [10.549, 10.079, 21.385], [4.191, 8.019, 21.435], [7.122, 7.645, 17.721], [3.672, 0.753, 17.718], [6.475, 0.286, 23.724], [5.458, 3.218, 17.807], [1.652, 7.288, 16.943], [1.2, 2.82, 19.841], [6.476, 2.873, 19.6], [4.628, 8.143, 19.22], [9.878, 10.387, 14.534], [10.264, 8.056, 18.463], [8.224, 4.542, 22.832], [4.206, 7.239, 17.308], [6.754, 1.168, 21.42], [1.432, 6.19, 19.749], [10.494, 3.937, 14.521], [6.985, 2.981, 23.315], [9.616, 6.275, 22.844], [4.141, 1.17, 21.471], [4.342, 6.257, 23.356], [10.683, 1.99, 18.342], [3.017, 1.365, 23.117], [10.024, 3.974, 18.141], [7.634, 0.994, 16.409], [0.971, 7.658, 15.062], [10.493, 7.686, 12.62], [3.318, 5.779, 16.704], [1.629, 0.93, 17.417], [7.789, 6.194, 16.785], [5.868, 1.051, 17.824], [6.459, 2.464, 15.812], [6.042, 9.047, 12.328], [5.491, 5.985, 14.602], [3.725, 0.764, 13.963], [0.261, 9.355, 16.071], [9.798, 2.639, 14.674], [1.938, 4.753, 17.669], [3.36, 9.948, 14.828], [5.757, 9.662, 19.882], [1.981, 5.736, 15.026], [1.119, 0.718, 14.093], [0.329, 6.414, 13.506], [2.371, 8.633, 14.529], [3.806, 10.036, 16.255], [6.893, 6.117, 15.225]]}, "run_times": ["melt and quench of 2 cells with the learned potential PET-MAD, 64 runs (166 atoms): 3,505 to 8,430 s each on 4 vCPUs (AMD EPYC).", "r²SCAN relaxation, 128 runs (166 atoms): 115 to 928 s each on 16 vCPUs (AMD EPYC, Intel Xeon).", "HSE06 single point, 4 runs (166 atoms): 408 to 660 s each on 16 vCPUs (AMD EPYC, Intel Xeon)."]}